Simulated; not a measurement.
{"formula": "MgPt2Zn2", "space_group": "P4/mbm", "property": "relaxed structure and formation energy", "method": {"name": "r²SCAN", "program": "our DFT code", "known_error": "On alloys and other crystals with few anions or none in our tests, it missed measured formation enthalpies by 0.05 eV per atom and volumes by 1.5% on average. Its competing phases and elements may have used any of our builds. Put on one zero, their energies agreed within 0.13 meV per atom in nine of ten, but about one magnetic run in fifty ended in another state."}, "notes": ["A learned potential took the relaxation's first steps, and DFT finished it. No distortion of lower symmetry was looked for, except any that an order of spins or orbitals brings, so the crystal may be unstable against one.", "The values with spin–orbit coupling rest on a further run, with no atom moved. All the others leave it out. In our tests on six compounds, our DFT code and VASP differed by 0.01 eV per atom on average in the coupling's effect on the formation energy.", "The hull is built from a list of measured and predicted phases of these elements, in the same method. Most of those were relaxed by a learned potential and then loosely by DFT, which in a few left the potential's cell as it was.", "In our tests the cohesive energies of 22 transition metals missed by 0.4 eV per atom on average, and a compound carries its elements' errors in proportion.", "The states at the Fermi level are averaged over about 0.1 eV.", "The formation energy is relative to hcp Mg, fcc Pt and hcp Zn.", "Our list of phases has no other structure of this formula, so none was compared."], "structure": {"cell": {"a": 7.307, "c": 2.863}, "sites": [["Mg", "2a", 0, 0, 0], ["Pt", "4h", 0.1753, 0.6753, 0.5], ["Zn", "4g", 0.3772, 0.8772, 0]], "relaxed_in": "r²SCAN", "before_relaxation": {"source": "a calculated one from the Open Quantum Materials Database", "space_group": "P4/mbm", "cell": {"a": 7.381, "c": 2.885}, "sites": [["Mg", "2a", 0, 0, 0], ["Pt", "4h", 0.1755, 0.6755, 0.5], ["Zn", "4g", 0.3772, 0.8772, 0]]}}, "values": {"formation_energy_eV_per_atom": -0.648, "energy_above_hull_meV_per_atom": 25, "cohesive_energy_eV_per_atom": 3.85, "band_gap_eV": 0.0, "states_at_fermi_level_per_eV_per_atom": 0.22, "unenhanced_sommerfeld_coefficient_mJ_per_K2_per_mol_of_atoms": 0.53, "density_g_per_cm3": 11.85, "volume_Å3_per_atom": 15.28, "magnetic_order": "none", "formation_energy_with_spin_orbit_eV_per_atom": -0.618, "band_gap_with_spin_orbit_eV": 0.0, "states_at_fermi_level_with_spin_orbit_per_eV_per_atom": 0.23, "dimensions_of_bonding": 3, "is_polar": false, "nearest_neighbours_Å": {"Pt–Zn": 2.53, "Mg–Mg": 2.86}, "neighbours": {"Mg": "2 Mg at 2.86 Å, 4 Zn at 2.90 Å and 8 Pt at 3.05 Å", "Pt": "6 Zn (2 at 2.53 and 4 at 2.63 Å), 2 Pt at 2.86 Å and 4 Mg at 3.05 Å", "Zn": "6 Pt (2 at 2.53 and 4 at 2.63 Å), 3 Zn (1 at 2.54 and 2 at 2.86 Å) and 2 Mg at 2.90 Å"}, "lowest_mixture_of_other_formulas": [{"formula": "PtZn2", "space_group": "Cmcm", "share_of_atoms": 0.6, "formation_energy_eV_per_atom": -0.512, "structure_is_from": "Alexandria"}, {"formula": "MgPt", "space_group": "P4/mmm", "share_of_atoms": 0.4, "formation_energy_eV_per_atom": -0.912, "structure_is_by_analogy": true}], "energy_above_that_mixture_meV_per_atom": 25}, "notes_on_the_results": {"notes": ["No lower state came from starting with parallel spins."]}, "run_times": {"relaxation_and_ground_state": ["The learned potential PET-MAD, first guess at the structure, which DFT may not use (10 atoms): 13 s on 4 vCPUs (Intel Xeon).", "Our DFT code, r²SCAN single point, 5 runs (10 atoms): from 9 s (216 k-points, light settings) to 20 s (72 k-points, spin-polarised) on 4 vCPUs (AMD EPYC), summing to 74 s.", "Our DFT code, r²SCAN relaxation (10 atoms, 252 k-points, 4 steps): 17 s on 4 vCPUs (AMD EPYC).", "Our DFT code, r²SCAN single point with band energies (10 atoms, 288 k-points, bands at 168 k-points): 13 s on 16 vCPUs (AMD EPYC).", "Our DFT code, r²SCAN single point with density of states (10 atoms, 162 k-points, 1,296-point k-mesh for the density of states): 20 s on 4 vCPUs (AMD EPYC).", "Our DFT code, r²SCAN+SOC single point with density of states (10 atoms, 162 k-points, 1,296-point k-mesh for the density of states): 24 s on 16 vCPUs (AMD EPYC).", "Together these used 18 vCPU-minutes."]}}